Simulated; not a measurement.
{"formula": "YNiSi3", "space_group": "Cmmm", "property": "the elastic constants, and the bulk, shear and Young's moduli, in HSE06+D3", "method": {"name": "small strains in HSE06, starting from the crystal as relaxed in HSE06+D3", "program": "dft", "run_in": "HSE06+D3", "as_run": ["The DFT code strained the relaxed crystal in HSE06+D3. Its stresses are corrected for a coarse k-mesh by runs of r²SCAN+rVV10. r²SCAN+rVV10 has next to no gap there, so a second coarse mesh checks that correction."], "in_general": "The crystal is relaxed in HSE06, with D3 dispersion if its ground state is in HSE06+D3 or has layers, chains or molecules, and strained slightly along each independent direction, in its magnetic order. Each cell's atoms are relaxed on a coarse k-mesh, and r²SCAN's change of stress on a fine one corrects for that, except in magnetic, correlated or nearly gapless insulators. The moduli are Hill's means at 0 K. The DFT code relaxes the crystal and each strained cell's atoms, and gives the stresses. Our own scripts combine them and fit the constants.", "caveats": ["Those differ slightly, which adds to the error of any difference between the runs, and can by itself fail a check."]}, "notes": ["The DFT code strained the relaxed crystal in HSE06+D3. Its stresses are corrected for a coarse k-mesh by runs of r²SCAN+rVV10. r²SCAN+rVV10 has next to no gap there, so a second coarse mesh checks that correction."], "caution": "Some of these results are doubtful; see the notes after them.", "structure": {"cell": {"a": 3.854, "b": 20.7, "c": 3.869}, "sites": [["Y", "4i", 0, 0.1689, 0], ["Ni", "4j", 0, 0.3898, 0.5], ["Si", "4i", 0, 0.444, 0], ["Si", "4j", 0, 0.0561, 0.5], ["Si", "4j", 0, 0.2821, 0.5]], "relaxed_in": "HSE06+D3", "starting_structure": "a calculated one from the Materials Project"}, "values": {"bulk_modulus_in_HSE06+D3_in_GPa": 143, "shear_modulus_in_HSE06+D3_in_GPa": 107, "Young's_modulus_in_HSE06+D3_in_GPa": 256}, "notes_on_the_results": {"notes": ["Elastic constants in GPa (atoms relaxed under strains of about 2%, x along a and y in the plane of a and b): C₁₁ = 284, C₁₂ = 81.3, C₁₃ = 59.2, C₂₂ = 355, C₂₃ = 71.8, C₃₃ = 246, C₄₄ = 100, C₅₅ = 101, C₆₆ = 110.", "A polycrystal, by Hill's mean: bulk modulus 143 GPa, shear modulus 107 GPa, Young's modulus 256 GPa, Poisson's ratio 0.20.", "A strain moves atoms by up to 0.07 Å, so a constant may depend on the strain's size.", "With 216 k-points on the coarse mesh in place of 100, the bulk and shear moduli are 143 and 107 GPa, and single strains' stiffnesses move by up to 2%.", "Held at HSE06+D3's lattice and not its own, and with its atoms relaxed, r²SCAN+rVV10 gives a bulk modulus of 157 GPa and a shear modulus of 106 GPa."], "on_the_method": {"caveats": ["With 216 k-points on the coarse mesh in place of 100, the bulk and shear moduli are 143 and 107 GPa, and single strains' stiffnesses move by up to 2%."]}}, "run_times": {"this_calculation": ["r²SCAN+rVV10 relaxation in a fixed cell for the elastic constants, 7 runs (10 atoms, 15×15×15 k-mesh): from 2.8 min (5 steps) to 6.3 min (7 steps) on 16 vCPUs, summing to 25 min.", "HSE06+D3 relaxation in a fixed cell for the elastic constants, 6 runs (10 atoms, 100 k-points): from 2.5 min (4 steps) to 12 min (7 steps) on 16 vCPUs (AMD EPYC), summing to 36 min.", "r²SCAN+rVV10 single point for the elastic constants, 12 runs (10 atoms): from 9 s (100 k-points) to 31 s (216 k-points) on 4 vCPUs (Intel Xeon), summing to 4.1 min.", "r²SCAN+rVV10 single point for the elastic constants, 6 runs (10 atoms, 15×15×15 k-mesh): 22 to 44 s each on 16 vCPUs (AMD EPYC), summing to 3.1 min.", "HSE06+D3 single point for the elastic constants, 6 runs (10 atoms, 216 k-points): 2.1 to 4.2 min each on 16 vCPUs (AMD EPYC), summing to 21 min.", "Together these used 23 vCPU-hours."]}}